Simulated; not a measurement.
{"formula": "RuP2", "space_group": "Pnnm", "property": "point defect", "of": {"defect": "Ge on P's site"}, "method": {"name": "DD-RSH-CAM supercell at one k-point, with the atoms held where r²SCAN left them after a search in PBEsol, and corrected for its size", "program": "VASP 6.6.1, with our DFT code for the band gap and the permittivities, our DFT code for the step to the valence-band top, and pydefect 0.10.1 for the correction", "known_error": "Four deep acceptors' levels were 0.4 to 1.2 eV deeper than measured. Any check of this hybrid's levels against measurement, here or in the notes, used r²SCAN's step from the supercell's highest filled level to the valence-band top. None was repeated with the hybrid's own step, which is used here. That step is calculated in our DFT code, and is taken to be the same in VASP."}, "notes": ["Charges from +3 to −1 were calculated, in a supercell of 48 atoms whose images lie 9.7 Å apart. There, at one mean-value k-point, away from Γ, VASP relaxed 13 defect structures with PBEsol, and then, with r²SCAN, the best at each charge that the defect held. A relaxation stops, often at its first step in the second functional, once it is predicted to gain under 4 meV more in the first or 8 meV in the second, and that gain is counted. One that runs out of steps may have up to 50 meV left. The size correction (after Kumagai and Oba) uses a static permittivity of 26 to 33 by axis.", "This method has missed carriers that trap themselves on low-spin Co in its oxides, so it may miss one on Ru here, and a level near a band edge may in truth be deeper.", "Only the nearest neighbours are listed, so longer bonds may be left out."], "caution": "Some of these results are doubtful; see the notes after them.", "structure": {"cell": {"a": 5.116, "b": 5.902, "c": 2.896}, "sites": [["Ru", "2a", 0, 0, 0], ["P", "4g", 0.1628, 0.3736, 0]], "relaxed_in": "r²SCAN", "starting_structure": "a measured one from the Crystallography Open Database"}, "values": {"host_band_gap_eV": 0.83, "stable_charges": [0, -1], "transition_levels": [{"charges": "0/-1", "above_valence_band_eV": null, "below_conduction_band_eV": null}]}, "ground_state": {"method": "r²SCAN", "program": "our DFT code", "energy_above_hull_meV_per_atom": 0, "magnetic_order": "none"}, "notes_on_the_results": {"notes": ["VASP then ran DD-RSH-CAM on three of the defect's structures and on the perfect cell, with the atoms held. Those are the states that were stable in r²SCAN or might become so, and the hybrid hasn't tested any other charge. The valence-band top is the perfect cell's highest level, moved by DD-RSH-CAM's own step from its k-point to the true top, and the gap of 0.8 eV is DD-RSH-CAM's by our DFT code. The step from the perfect cell's highest filled level to the valence-band top is 0.58 eV, by two DD-RSH-CAM runs in our DFT code on r²SCAN's structures: the perfect supercell at its one k-point, and the crystal's own cell on a k-mesh. Having only one k-point shifts that level, usually downwards through the exact exchange, and counting the step from it cancels that error. DD-RSH-CAM's share of exact exchange falls from 100% at short range to 6% at long range, which is the inverse of the crystal's electronic permittivity, and is half way between at 0.3 Å. Where a band edge is made of d levels whose shell isn't full, DD-RSH-CAM's gap can be far too wide: by 1 to 3 eV in the monoxides from MnO to NiO (Liu et al., 2020, J. Phys.: Condens. Matter 32, 015502). In our tests it is 0.7 eV too wide in TiO₂, whose shell is empty, and in LiCoO₂, whose cobalt has no moment, it is 6.5 eV where HSE06 gives 4.2.", "A carrier is widely spread in the hybrid. In so small a cell its exchange with itself and the size correction then make its level too deep, so that isn't settled. In our tests such acceptors came out 0.15 to 0.35 eV deeper than measured.", "As the Fermi level rises through the gap, the defect's charge goes from 0 to −1. (0/−1) isn't settled, and came out 0.09 eV above the valence-band top and 0.75 eV below the conduction-band bottom. No positive state was found to be stable in the gap (though the crossing (+1/0) lies only 0.17 eV inside the valence band).", "Counting from the valence-band top, the study from r²SCAN's energies, in HSE06's gap of 1.1 eV, has (+1/−1) at 0.30 eV. That puts (+1/−1) 0.75 eV below HSE06's conduction-band bottom. Not all of that study's levels are settled.", "At a charge of −1, it has 1 P at 2.30 Å and 3 Ru at 2.41 to 2.49 Å, where P had 1 P at 2.24 Å and 3 Ru at 2.37 Å. At a charge of 0, with one unpaired electron and 50% of the atoms' spin on one Ge, one Ru and two P, it has 1 P at 2.32 Å and 3 Ru at 2.46 Å, where P had 1 P at 2.24 Å and 3 Ru at 2.37 Å.", "At a charge of 0 a carrier has a wide orbital, which in so small a cell gains up to 0.13 eV too much by exchange with itself, so it may be bound that much less.", "The remaining notes are on the crystal's structure and ground state.", "At its size, the gap in r²SCAN is typically 20 to 40% too narrow, by our tests, and can be under half the real one."]}, "run_times": {"this_property": ["Our DFT code, r²SCAN DFPT permittivity and Born charges with their ground state (6 atoms, 270 k-points, further k-points of its own for the field's response): 14 s on 16 vCPUs (AMD EPYC).", "Our DFT code, RPA@r²SCAN dielectric matrix at one q-point with its ground state (6 atoms, 4 k-points, 785 empty bands, 150 eV screening cutoff): 12 s on 4 vCPUs (Intel Xeon).", "Our DFT code, DD-RSH-CAM single point (6 atoms, 250 k-points): 18 s on 16 vCPUs (AMD EPYC).", "Our DFT code, DD-RSH-CAM's screened stand-in single point with band energies (6 atoms, 250 k-points, bands at 5 k-points): 2.2 min on 16 vCPUs (AMD EPYC).", "Our DFT code, r²SCAN single point (6 atoms, 108 k-points): 4 s on 4 vCPUs (AMD EPYC).", "Our DFT code, HSE06 single point with band energies (6 atoms, 250 k-points, bands at 5 k-points): 52 s on 16 vCPUs (AMD EPYC).", "Our DFT code, r²SCAN single point with band energies (6 atoms, 250 k-points, bands at 4 k-points): 5 s on 4 vCPUs (AMD EPYC).", "Our DFT code, r²SCAN DFPT Γ-point phonons, permittivity and Born charges with their ground state (6 atoms, 270 k-points, further k-points of its own for the field's response): 18 s on 16 vCPUs (AMD EPYC).", "pydefect, finite-size charge corrections, 17 runs: 2 to 4 s each on 4 vCPUs, summing to 47 s.", "Our DFT code, DD-RSH-CAM single point of the perfect supercell for the step to the valence-band top (48 atoms, 1 k-point): 7 s on 16 vCPUs (Intel Xeon).", "Our DFT code, DD-RSH-CAM single point with band edges for the step to the valence-band top (6 atoms, 225 k-points): 12 s on 16 vCPUs (Intel Xeon).", "Its runs, timed or not, include those on the perfect crystal, and the semilocal search for the defect's structures."]}}